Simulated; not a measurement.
{"film": "amorphous In–Ga–Zn oxide (In:Ga:Zn = 2:1:1)", "defect": "one added H", "series": "Added H atoms in amorphous In–Ga–Zn oxide (In:Ga:Zn = 2:1:1), from site to site", "method": "Plane-wave PAW DFT in our DFT code, at the one k-point (¼, ¼, ¼) and at the film's own fixed lattice. r²SCAN found the structures, with the middle of a smooth cutoff at 330 eV in the searches and then at 540 eV. HSE06, DD-PBE0 and HISS are single points at those structures, at 510 eV. DD-PBE0 has 1/ε∞ = 0.267 of exact exchange, by the film's calculated ε∞, and HISS is a double range-separated hybrid. An even number of electrons was relaxed without spin, and then tested for a lower magnetic state in r²SCAN, but in the hybrids only at saddles with a narrow gap. \"HSE06, relaxed\" is no single point, but has each structure converged again in HSE06. At each charge DFT relaxed starting structures about the site, and for a full shell that stayed there a learned potential proposed more. The lowest form at the site was taken, which needn't be the lowest in the cell. Where hops were searched, it then settled, step by step, into any lower minimum that it reaches with its electrons kept, either over less than 0.2 eV or, if that minimum is no hop away, by a way no higher than its lowest hop. Values are for the settled form unless they say otherwise. H was searched throughout one sphere, of radius 3.5 Å about an O, so its forms lie at different places. At +1 it's a hydroxyl. At −1 it was searched as H⁻ on metal, and separately as a hydroxyl beside two electrons that metals trap within 4.2 Å of the H, and a level takes the lower of those in each method unless it says otherwise. That second search mostly began by drawing two metals together as the O between them made way. It had no learned potential, hops or settling, so how fast its form arises is unknown, and charge 0 wasn't started from it. A hop moves an O or H by over 1.5 Å to another site, or changes what an H is bonded to. It keeps any trapped electrons at every minimum and saddle on its way, and in r²SCAN has a barrier back of at least 0.15 eV. Its barrier is r²SCAN's highest saddle over the start, with no zero-point energy or correction for images. Where it has several, those within 0.1 eV of that one were tested too, and some lower ones, as where its prefactor is large. Its rate adds the waiting time over any of them that lengthens the wait by a quarter or more in some method. An untested one may still be the slowest. A rate is along that one way, and counts no time in any minimum but the start. A hop's end may fall further. A single hop may be undone, so these aren't the activation energies of diffusion. Climbing-image nudged elastic bands (NEBs) ran towards the likeliest neighbouring minima. A saddle was sought at each hump, and any that converged was relaxed down both sides, until saddles, or NEBs with no hump, joined the two ends, or a few rounds had run. The lowest hops found are given, with each sort of end in turn. Rates are from harmonic transition-state theory with quantum modes and no thermal expansion, times Skodje and Truhlar's tunnelling factor for a parabolic barrier. A prefactor is one saddle's rate divided by exp(−barrier/kT), so it includes the zero-point energy, which the barrier leaves out. Every method's rate has r²SCAN's prefactor, in which any other mode within 15 cm⁻¹ of zero counts as 15. The modes are the whole cell's, at the lower cutoff. Structures and charges are r²SCAN's. In, Ga and Zn count as bonded to O within 2.65, 2.35 and 2.5 Å, and to H within 2.45, 2.2 and 2.25. A bond to O is broken or made if it passes that by 0.15 Å on both sides. Coordinates are in Å from the O, the vacant site, the H or the middle of two H.", "film's_making": "The film is modelled by 8 cubic, periodic and stoichiometric cells of 171 atoms, with no surface and no hydrogen of their own. A learned potential cooled each from a melt, at 10 K/ps from 1,900 to 700 K, at no pressure. r²SCAN relaxed the cells to zero pressure, though a cube keeps a shear stress of about 1 GPa, and aged them: it put a vacancy (neutral, and +2) or a proton at each O, or a hydride beside each metal atom, relaxed, undid that and relaxed again, and kept any form that was over 0.04 eV lower with no O–O or metal–metal bond. A wider search can still find lower ones. A sputtered or ALD film isn't made so, and its structure may differ.", "known_errors": "At 34 sites r²SCAN's search was repeated with twice the effort and another seed. Of their 50 lowest barriers, 37 stayed within 0.05 eV. The rest moved by a median of 24%, and three several-fold, mostly as the defect began in another form. At the full cutoff and with opposite finite differences, 12 hops' r²SCAN prefactors moved by 0.08 of a decade (root mean square; 20%), but the harmonic approximation itself wasn't tested. Converged again in cells eight times as large, in r²SCAN at the lower cutoff, 61 barriers moved by 0.10 eV (root mean square; 12% of their mean), and most where the defect rearranges the film widely. Nine more had saddles whose filled level lay over r²SCAN's conduction edge or within 0.3 eV of it, and at least four of those ionised. Even with their electrons kept at the defect, the nine fell by 25% on average (17% in HSE06 at those structures), and two by over 75%. At the same structures, 31 r²SCAN barriers differed in VASP by 0.05 eV (root mean square; 6%). Against the RPA at the same structures, 36 barriers of defects with H were on average 12% lower in r²SCAN, and 7 to 8% in HSE06 and DD-PBE0, while HISS's scattered by 12%. For 24 of bare vacancies, the root mean square difference was 5% in HSE06 and DD-PBE0, 10% in r²SCAN and 14% in HISS. ", "lab_check": "We found no measurement of single hops in a film, or of H⁻'s, so only H⁺'s long-range diffusion was tested. For H⁺ in crystalline In₂O₃, HSE06's diffusivity at 450 °C was 6 times the measured one, within our bar of 30 times, but its activation energy was 44% (0.21 eV) too high, which misses our bar of 25%. In amorphous InGaZnO₄, HSE06's diffusivity (a geometric mean of eight cells) was off from four measured ones by a factor of 12 (from the logarithms' root mean square), within the bar of 30, being about 12 times too low at 100 °C and 19 times too high at 400. Its activation energy was 54% (0.44 eV) over the slope through those four, which misses the bar of 25%, and the other methods' were 46 to 68% over. The search was widened after the first comparison, in which HSE06 had a factor of 14 and 61%. The four are from one study, by way of a later paper's figure, of films rich in H whose ratio we took to be 1:1:1, and don't lie on one line: deuterium's slope up to 200 °C is 0.89 eV, and H's from 300 °C is 1.29. In crystalline ZnO, where we set no bar as measured slopes disagree, HSE06's diffusivity at 300 °C was about 85 times two measured ones, which traps may lower. Models of films' anneals and transistors' drift that were built on like calculations have missed their tests against measurements.", "cell": {"atoms": "In36 Ga18 Zn18 O99", "side_Å": 13.0, "film's_density_g/cm³": 6.1}, "site": "cell 4, site 132, an O that was chosen at random, apart from its cell's others", "charges": [{"charge": "+1", "start": {"hydrogen_is": "a hydroxyl", "hydrogen": [{"nearest_O_Å": 1.007, "next_O_Å": 1.58, "between_those_O_Å": 2.52, "nearest_O's_metals": "Ga at 1.87 Å (4 O), Ga at 1.94 Å (6 O)", "Bader_charge_e": 0.63}]}, "search": "32 relaxations at neighbouring places, 60 NEBs and 77 saddles", "hops": [{"hop": "the proton moves to another O", "saddles_on_the_way": 3, "H_moves_Å": [1.62], "film's_change": {"furthest_move": "O by 0.54 Å", "move_over_0.5_Å": "2 O", "bonds_broken": "1 Ga–O", "bonds_made": "1 Zn–O"}, "saddle": {"its_unstable_mode_moves_most": "H", "hydrogen": [{"nearest_O_Å": 1.201, "next_O_Å": 1.23, "between_those_O_Å": 2.42, "nearest_O's_metals": "Ga at 1.91 Å (4 O), Ga at 1.91 Å (4 O)", "Bader_charge_e": 0.62}], "atoms_within_3.5_Å_of_the_moving_H_xyz": "H 0.00 0.00 0.00; O -1.08 -0.50 0.18; O 1.01 0.62 -0.33; Ga 1.48 -0.35 -1.78; Ga -1.57 0.62 1.65; Ga -2.05 0.16 -1.33; In 0.87 2.48 0.56; O 1.91 -1.02 1.73; O 0.19 -1.62 -2.26; Zn -0.37 -2.72 -0.82; O -1.00 1.06 -2.55; O -0.93 2.38 1.57; O -0.41 0.19 2.99; Ga 3.12 -0.02 0.77; O -2.99 1.37 -0.28; O 3.09 -0.91 -0.99; O 2.39 1.61 1.83", "imaginary_wavenumber_cm⁻¹": 594}, "end": {"hydrogen_is": "a hydroxyl", "hydrogen": [{"nearest_O_Å": 0.981, "next_O_Å": 2.19, "between_those_O_Å": 3.12, "nearest_O's_metals": "Ga at 1.94 Å (4 O), Ga at 1.97 Å (4 O)", "Bader_charge_e": 0.61}]}, "end_over_the_start_eV": {"r²SCAN": 0.57, "HSE06": 0.61, "DD-PBE0": 0.61, "HISS": 0.63, "HSE06, relaxed": 0.61}, "barrier_eV": {"r²SCAN": 0.76, "HSE06": 0.77, "DD-PBE0": 0.77, "HISS": 0.76, "HSE06, relaxed": 0.77}, "barrier's_range_across_methods": {"eV": 0.01, "percent_of_their_mean": 2}, "zero-point_change_eV": -0.1, "other_saddles_that_slow_it": [{"over_r²SCAN's_highest_eV": {"r²SCAN": -0.11, "HSE06": -0.1, "DD-PBE0": -0.11, "HISS": -0.14}, "imaginary_wavenumber_cm⁻¹": 273, "zero-point_change_eV": -0.01, "prefactor_THz": {"100 °C": 14.0, "250 °C": 16.0, "400 °C": 18.0}}], "rates": {"100 °C": {"prefactor_THz": 110.0, "log10_of_the_rate_per_second": {"r²SCAN": 3.7, "HSE06": 3.5, "DD-PBE0": 3.6, "HISS": 3.7, "HSE06, relaxed": 3.6}, "range_in_decades": 0.2, "H's_rate_over_D's": 2.7}, "250 °C": {"prefactor_THz": 47.0, "log10_of_the_rate_per_second": {"r²SCAN": 6.3, "HSE06": 6.1, "DD-PBE0": 6.2, "HISS": 6.3, "HSE06, relaxed": 6.2}, "range_in_decades": 0.1, "H's_rate_over_D's": 2.0}, "400 °C": {"prefactor_THz": 31.0, "log10_of_the_rate_per_second": {"r²SCAN": 7.7, "HSE06": 7.6, "DD-PBE0": 7.6, "HISS": 7.7, "HSE06, relaxed": 7.6}, "range_in_decades": 0.1, "H's_rate_over_D's": 1.7}}, "notes": ["Its rates, and H's over D's (in r²SCAN), count the other saddle given too, while the barrier and the prefactor beside them are those of r²SCAN's highest alone. A height over it is from single points at both saddles, as the search left them, with spin tested only at a narrow gap. Relaxed HSE06 takes HSE06's."]}, {"hop": "the proton moves to another O", "saddles_on_the_way": 2, "at_the_highest": "H turns on its O", "H_moves_Å": [3.16], "film's_change": {"furthest_move": "O by 0.67 Å", "move_over_0.5_Å": "3 O", "bonds_broken": "1 In–O and 1 Ga–O", "bonds_made": "2 In–O"}, "saddle": {"its_unstable_mode_moves_most": "H", "hydrogen": [{"nearest_O_Å": 0.961, "next_O_Å": 2.19, "between_those_O_Å": 2.97, "nearest_O's_metals": "Ga at 1.89 Å (4 O), Ga at 1.94 Å (6 O)", "Bader_charge_e": 0.55}], "atoms_within_3.5_Å_of_the_moving_H_xyz": "H 0.00 0.00 0.00; O 0.06 -0.21 -0.94; O 1.35 0.51 1.64; Ga -0.36 -2.04 -0.77; In -0.32 1.75 1.40; O -2.04 1.13 0.41; Ga 1.22 1.12 -1.74; O -1.69 -1.91 0.44; O 0.51 2.60 -0.39; O 2.78 0.06 -1.06; O 1.27 -2.70 -0.11; O -1.11 0.29 2.89; In 2.91 -0.72 0.90; In -2.69 -0.45 1.58; O -0.19 1.92 -2.84", "imaginary_wavenumber_cm⁻¹": 552}, "end": {"hydrogen_is": "a hydroxyl", "hydrogen": [{"nearest_O_Å": 0.98, "next_O_Å": 1.81, "between_those_O_Å": 2.73, "nearest_O's_metals": "Ga at 2.04 Å (5 O), In at 2.16 Å (6 O), Ga at 2.24 Å (6 O)", "Bader_charge_e": 0.6}]}, "end_over_the_start_eV": {"r²SCAN": 0.49, "HSE06": 0.44, "DD-PBE0": 0.43, "HISS": 0.31, "HSE06, relaxed": 0.43}, "barrier_eV": {"r²SCAN": 0.81, "HSE06": 0.87, "DD-PBE0": 0.88, "HISS": 0.93, "HSE06, relaxed": 0.87}, "barrier's_range_across_methods": {"eV": 0.12, "percent_of_their_mean": 13}, "zero-point_change_eV": -0.02, "rates": {"100 °C": {"prefactor_THz": 14.0, "log10_of_the_rate_per_second": {"r²SCAN": 2.2, "HSE06": 1.4, "DD-PBE0": 1.3, "HISS": 0.6, "HSE06, relaxed": 1.4}, "range_in_decades": 1.6, "H's_rate_over_D's": 1.3}, "250 °C": {"prefactor_THz": 15.0, "log10_of_the_rate_per_second": {"r²SCAN": 5.3, "HSE06": 4.8, "DD-PBE0": 4.7, "HISS": 4.2, "HSE06, relaxed": 4.8}, "range_in_decades": 1.1, "H's_rate_over_D's": 1.2}, "400 °C": {"prefactor_THz": 16.0, "log10_of_the_rate_per_second": {"r²SCAN": 7.1, "HSE06": 6.7, "DD-PBE0": 6.6, "HISS": 6.2, "HSE06, relaxed": 6.7}, "range_in_decades": 0.9, "H's_rate_over_D's": 1.2}}}, {"hop": "the proton moves to another O", "saddles_on_the_way": 2, "H_moves_Å": [1.4], "film's_change": {"furthest_move": "O by 0.59 Å", "move_over_0.5_Å": "1 O and 2 Zn", "bonds_broken": "2 In–O and 2 Zn–O", "bonds_made": "1 In–O, 1 Ga–O and 2 Zn–O"}, "saddle": {"its_unstable_mode_moves_most": "H", "hydrogen": [{"nearest_O_Å": 1.198, "next_O_Å": 1.26, "between_those_O_Å": 2.4, "nearest_O's_metals": "Ga at 1.89 Å (5 O), In at 2.12 Å (6 O), In at 2.16 Å (6 O)", "Bader_charge_e": 0.6}], "atoms_within_3.5_Å_of_the_moving_H_xyz": "H 0.00 0.00 0.00; O -0.27 1.12 0.33; O 0.10 -1.24 0.19; In -0.98 -0.17 1.86; O 2.11 0.41 -0.64; Ga 1.75 -1.38 -0.65; O -1.41 0.46 -2.08; Ga -1.57 1.89 -0.81; In 1.67 1.68 1.09; O -2.71 -0.55 0.74; Ga -2.45 -1.30 -0.92; O 0.74 0.63 2.90; Zn -0.29 -1.11 -2.86; O 1.44 -2.00 -2.39", "imaginary_wavenumber_cm⁻¹": 969}, "end": {"hydrogen_is": "a hydroxyl", "hydrogen": [{"nearest_O_Å": 0.987, "next_O_Å": 1.83, "between_those_O_Å": 2.67, "nearest_O's_metals": "Ga at 1.90 Å (4 O), In at 2.34 Å (6 O)", "Bader_charge_e": 0.59}]}, "end_over_the_start_eV": {"r²SCAN": 0.56, "HSE06": 0.53, "DD-PBE0": 0.53, "HISS": 0.51, "HSE06, relaxed": 0.53}, "barrier_eV": {"r²SCAN": 0.82, "HSE06": 0.83, "DD-PBE0": 0.84, "HISS": 0.89, "HSE06, relaxed": 0.82}, "barrier's_range_across_methods": {"eV": 0.07, "percent_of_their_mean": 8}, "zero-point_change_eV": -0.12, "rates": {"100 °C": {"prefactor_THz": 470.0, "log10_of_the_rate_per_second": {"r²SCAN": 3.6, "HSE06": 3.5, "DD-PBE0": 3.4, "HISS": 2.7, "HSE06, relaxed": 3.5}, "range_in_decades": 0.9, "H's_rate_over_D's": 3.9}, "250 °C": {"prefactor_THz": 150.0, "log10_of_the_rate_per_second": {"r²SCAN": 6.3, "HSE06": 6.2, "DD-PBE0": 6.1, "HISS": 5.6, "HSE06, relaxed": 6.2}, "range_in_decades": 0.6, "H's_rate_over_D's": 2.6}, "400 °C": {"prefactor_THz": 90.0, "log10_of_the_rate_per_second": {"r²SCAN": 7.8, "HSE06": 7.7, "DD-PBE0": 7.7, "HISS": 7.3, "HSE06, relaxed": 7.8}, "range_in_decades": 0.5, "H's_rate_over_D's": 2.1}}}], "notes": ["It also shifts to and from a neighbouring place, over less than 0.2 eV and with too low a barrier back to count as a hop."]}, {"charge": "−1", "start": {"hydrogen_is": "H on metal", "hydrogen": [{"nearest_O_Å": 2.482, "its_metals": "Zn at 1.69 Å (4 O), In at 1.91 Å (5 O)", "Bader_charge_e": -0.46}]}, "search": "22 relaxations at neighbouring places, 14 NEBs and 24 saddles", "ionising": "It can give electrons to the conduction band, as it becomes a hydroxyl. In r²SCAN the lowest such way found has its top 1.17 eV over the start. That is only an upper bound, and has no rate, since the band lies well over its true edge at this k-point.", "hops": [{"hop": "H moves among the metals", "saddles_on_the_way": 1, "H_moves_Å": [2.31], "film's_change": {"furthest_move": "O by 1.40 Å", "move_over_0.5_Å": "4 O", "bonds_broken": "3 In–O and 2 Zn–O", "bonds_made": "3 In–O and 1 Zn–O"}, "saddle": {"its_unstable_mode_moves_most": "H", "hydrogen": [{"nearest_O_Å": 2.153, "its_metals": "In at 1.74 Å (5 O), Zn at 1.97 Å (4 O), In at 2.21 Å (5 O)", "Bader_charge_e": -0.41}], "atoms_within_3.5_Å_of_the_moving_H_xyz": "H 0.00 0.00 0.00; In 1.47 -0.13 0.92; Zn 0.23 -0.70 -1.83; O -0.83 0.93 -1.76; In -1.81 1.26 0.03; O -0.10 -1.20 2.27; O 1.88 -1.62 -0.94; O -2.39 -0.30 1.32; O -1.02 1.89 1.84; O 2.62 1.00 -0.68; Zn 0.94 1.92 -2.18; Zn -1.48 -2.37 1.48; O -0.53 -2.36 -2.36; O 1.36 0.20 -3.15", "imaginary_wavenumber_cm⁻¹": 125}, "end": {"hydrogen_is": "H on metal", "hydrogen": [{"nearest_O_Å": 2.415, "its_metals": "In at 1.75 Å (5 O), In at 2.26 Å (5 O)", "Bader_charge_e": -0.39}]}, "end_over_the_start_eV": {"r²SCAN": 0.43, "HSE06": 0.53, "DD-PBE0": 0.55, "HISS": 0.69, "HSE06, relaxed": 0.54}, "barrier_eV": {"r²SCAN": 0.87, "HSE06": 0.96, "DD-PBE0": 0.98, "HISS": 1.13, "HSE06, relaxed": 0.98}, "barrier's_range_across_methods": {"eV": 0.26, "percent_of_their_mean": 26}, "zero-point_change_eV": -0.06, "rates": {"100 °C": {"prefactor_THz": 150.0, "log10_of_the_rate_per_second": {"r²SCAN": 2.4, "HSE06": 1.2, "DD-PBE0": 0.9, "HISS": -1.1, "HSE06, relaxed": 1.0}, "range_in_decades": 3.5, "H's_rate_over_D's": 1.1}, "250 °C": {"prefactor_THz": 120.0, "log10_of_the_rate_per_second": {"r²SCAN": 5.7, "HSE06": 4.8, "DD-PBE0": 4.6, "HISS": 3.2, "HSE06, relaxed": 4.7}, "range_in_decades": 2.5, "H's_rate_over_D's": 1.0}, "400 °C": {"prefactor_THz": 110.0, "log10_of_the_rate_per_second": {"r²SCAN": 7.5, "HSE06": 6.9, "DD-PBE0": 6.7, "HISS": 5.6, "HSE06, relaxed": 6.7}, "range_in_decades": 2.0, "H's_rate_over_D's": 1.0}}}, {"hop": "from H on metal to a hydroxyl", "saddles_on_the_way": 1, "H_moves_Å": [2.09], "film's_change": {"furthest_move": "O by 0.50 Å", "bonds_broken": "1 In–O and 1 Zn–O", "bonds_made": "1 In–O"}, "saddle": {"its_unstable_mode_moves_most": "H", "hydrogen": [{"nearest_O_Å": 1.411, "next_O_Å": 2.58, "between_those_O_Å": 3.04, "nearest_O's_metals": "In at 2.05 Å (5 O), In at 2.18 Å (6 O), In at 2.20 Å (6 O)", "its_metals": "Zn at 1.75 Å (3 O), In at 1.92 Å (5 O)", "Bader_charge_e": -0.09}], "atoms_within_3.5_Å_of_the_moving_H_xyz": "H 0.00 0.00 0.00; O 0.95 -0.79 -0.68; Zn -1.16 0.48 -1.21; In -0.13 1.18 1.52; In -0.38 -2.35 -0.70; O 1.32 2.20 -0.26; O 1.30 -0.34 2.20; O -1.78 -1.19 -1.88; In 1.97 0.65 -1.97; O 0.04 1.27 -2.59; In 2.48 -1.51 0.74; O -1.49 -0.15 2.79; O -2.06 2.15 -1.15; O -2.09 -2.47 0.43; Zn -0.21 3.00 -1.58; O 1.17 -3.14 0.80", "imaginary_wavenumber_cm⁻¹": 1163}, "end": {"hydrogen_is": "a hydroxyl", "hydrogen": [{"nearest_O_Å": 0.981, "next_O_Å": 2.26, "between_those_O_Å": 2.88, "nearest_O's_metals": "In at 2.10 Å (5 O), In at 2.27 Å (6 O), In at 2.31 Å (6 O)", "Bader_charge_e": 0.51}], "trapped_electrons": {"of_the_highest_filled_level": "In with 4 O has 16% (and gains 0.65 e), Zn with 3 O has 12% (and gains 0.27 e)", "closest_of_those_metals": "In–Zn at 2.87 Å, against 3.34 in the perfect film"}}, "end_over_the_start_eV": {"r²SCAN": 0.48, "HSE06": 0.51, "DD-PBE0": 0.56, "HISS": 0.83, "HSE06, relaxed": 0.5}, "barrier_eV": {"r²SCAN": 1.08, "HSE06": 1.18, "DD-PBE0": 1.22, "HISS": 1.43, "HSE06, relaxed": 1.18}, "barrier's_range_across_methods": {"eV": 0.36, "percent_of_their_mean": 29}, "zero-point_change_eV": -0.09, "rates": {"100 °C": {"prefactor_THz": 990.0, "log10_of_the_rate_per_second": {"HSE06": -1.0, "DD-PBE0": -1.5, "HISS": -4.3, "HSE06, relaxed": -1.0}, "range_in_decades": 3.4, "H's_rate_over_D's": 3.1}, "250 °C": {"prefactor_THz": 380.0, "log10_of_the_rate_per_second": {"HSE06": 3.2, "DD-PBE0": 2.8, "HISS": 0.8, "HSE06, relaxed": 3.2}, "range_in_decades": 2.4, "H's_rate_over_D's": 2.0}, "400 °C": {"prefactor_THz": 260.0, "log10_of_the_rate_per_second": {"HSE06": 5.6, "DD-PBE0": 5.3, "HISS": 3.7, "HSE06, relaxed": 5.6}, "range_in_decades": 1.9, "H's_rate_over_D's": 1.7}}, "notes": ["At the saddle, in r²SCAN, the highest filled level lies over the conduction edge or within 0.3 eV of it, so in a larger cell the band may take its electrons.", "At the end, in r²SCAN and HSE06, the highest filled level lies over the conduction edge or within 0.3 eV of it, so in a larger cell the band may take its electrons."]}]}], "note_on_the_runs": "A run of rough relaxations has up to four, with the time of all and the steps of the longest.", "run_times": ["rough r²SCAN relaxations of a search, in our DFT code, 15 runs (172 atoms): 225 to 550 s each on 8 vCPUs (AMD EPYC, Intel Xeon).", "rough r²SCAN bands, with their saddles and descents, in our DFT code, 74 runs (172 atoms): 180 to 2,558 s each on 8 vCPUs (AMD EPYC, Intel Xeon).", "r²SCAN saddle search and single point, in our DFT code, 6 runs (172 atoms): 246 to 433 s each on 8 vCPUs (AMD EPYC).", "single points in HSE06, DD-PBE0, HISS, with the search for lower states, in our DFT code, 10 runs (172 atoms): 38 to 116 s each on one H200.", "HSE06 saddle search and single point, in our DFT code, 5 runs (172 atoms): 31 to 36 s each on one H200.", "r²SCAN relaxation and single point, in our DFT code, 5 runs (172 atoms): 255 to 367 s each on 8 vCPUs (AMD EPYC, Intel Xeon).", "HSE06 relaxation and single point, in our DFT code, 5 runs (172 atoms): 23 to 28 s each on one H200.", "the whole cell's rough r²SCAN force constants, by finite differences, in our DFT code, 6 runs (172 atoms): 186 to 240 s each on one H200.", "the whole cell's rough r²SCAN force constants, by finite differences, in our DFT code, 3 runs (172 atoms): 211 to 233 s each on one H100.", "single points in r²SCAN, HSE06, DD-PBE0, HISS, with the search for lower states, in our DFT code, 4 runs (172 atoms): 46 to 62 s each on one H100."]}